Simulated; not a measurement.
{"material": "TaSn₂ on 4H-SiC(0001)", "family": "contacts to silicon carbide", "design": {"semiconductor": "4H-SiC", "face": "(0001)", "contact": "TaSn2"}, "name": "TaSn₂ on 4H-SiC(0001)", "semiconductor": "4H-SiC", "semiconductor_face": "(0001)", "contact": "TaSn2", "contact_structure": "relaxed from COD 1527604", "contact_space_group": "Fddd", "spin": "none, so any magnetic order is left out", "terminating_element": null, "segregated_element": null, "method": "Periodic cells of alternating semiconductor and contact, each with two interfaces and its own orientation of the contact, which takes the strain. The learned potential PET-MAD chose each cell's endings and arrangement. Our DFT code then relaxed all but the semiconductor's middle in r²SCAN (PAW, 480 eV). A barrier joins r²SCAN's Fermi level to the bulk's HSE06 band edges through the electrostatic potential in that middle, with spin–orbit coupling in the valence edge. It is the named face's, and the interface energy is the mean of that face's and the opposite one's. The interface energy is against the bulk semiconductor and the strained contact, whose strain energy is the learned potential's, at the chemical potentials given, which are in the middle of any range that is left free, and against the pure element for any added atoms. That with no reservoir has each cell at the potentials that favour it least, of those that the two crystals allow. A relaxation has settled once its forces are under 0.12 eV/Å and the next step promises under 0.03 eV, or once they are under 0.35 eV/Å and two steps have gained under 0.03 eV.", "check_against_measurements": {"summary": "This method failed its comparison with measurements on such contacts. Against 8 published barriers of cleanly laid or reacted contacts on bare 6H-SiC, it was 0.39 eV off (root mean square), and 0.18 eV too high on average. Seven more, on oxygen-covered 3C-SiC, were 0.71 eV too low. Over all 15, the difference between two contacts was 0.51 eV off, which is worse than the 0.41 eV of predicting none, and had the right sign in only 12 of 23 pairs that differ by 0.2 eV or more. Most compounds, and interface energies, are unchecked. The calculated gaps are 0.11 to 0.14 eV under the measured ones in Hara's thesis (Kyoto University). So these values are this method's, and aren't known to be a real contact's.", "properties": {}}, "notes": ["with one cell, the barrier is that of the arrangement found, and another search could give a different one", "on this polar face the barrier is rough, as the potential's slope in the semiconductor's middle is followed in a straight line to the face", "every interface is clean and at 0 K; the search lets the outer 3 to 4 Å of each crystal mix, which for a reactive metal can take up most or all of the contact, as that may be only 11 Å thick", "the search is short and can miss the lowest arrangement, and the barriers have no image lowering or band bending", "the k-mesh is shifted to leave out the zone's centre, so states at a band's very edge aren't sampled; a negative barrier means that the Fermi level lies in the band, and its size is rough", "VASP supplied the band edges' small steps from the k-mesh to the true extrema, and the spin–orbit shift", "the search could add or remove outer atoms, so the element that meets the contact needn't be the one that usually ends this face"], "electron_barrier_eV": 0.61, "hole_barrier_eV": 2.53, "hse06_band_gap_eV": 3.14, "interface_energy_J_per_m2": 1.64, "interface_energy_with_no_reservoir_J_per_m2": 1.93, "values_are": "means over the cells", "cells_without_a_result": 0, "barrier_standard_error_eV": 0.27, "barrier_standard_error_is": "from the 0.27 eV by which such a contact's cells usually scatter", "chemical_potentials_against_the_elements_eV": {"Si": -0.36, "C": -0.36, "Ta": -0.11, "Sn": -0.06}, "cells": [{"contact_face": "(001)", "contact_strains_percent": [-6.0, -6.1], "area_angstrom2": 24.6, "formula": "C24Si26Sn13Ta8", "electron_barrier_eV": 0.61, "hole_barrier_eV": 2.53, "interface_energy_J_per_m2": 1.64, "rough_electron_barrier_at_the_opposite_face_eV": 2.31, "k_mesh": [6, 6, 1], "largest_force_eV_per_angstrom": 0.146, "relaxation_settled": true, "thickest_mixed_layer_angstrom": 0.0, "contact_atoms": 21, "contact_atoms_over_3.6_angstrom_from_the_semiconductors": 14, "structure_from_the_learned_potential": {"lattice_angstrom": [[0.0, 5.327, 0.0], [-4.614, -2.664, 0.0], [1.808, 3.215, 39.3]], "species": ["Sn", "Ta", "Ta", "Sn", "Si", "Si", "C", "C", "C", "Si", "Si", "Si", "C", "C", "C", "Si", "Si", "Si", "C", "C", "C", "Si", "Si", "Si", "C", "C", "C", "Si", "Si", "Si", "C", "C", "C", "Si", "Si", "Si", "C", "C", "C", "Si", "Si", "Si", "C", "C", "C", "Si", "Si", "Si", "C", "C", "C", "Si", "Si", "Si", "Ta", "Ta", "Sn", "Sn", "Sn", "Sn", "Ta", "Ta", "Sn", "Sn", "Sn", "Sn", "Ta", "Ta", "Sn", "Sn", "Sn"], "cartesian_positions_angstrom": [[-0.83, 3.075, -12.772], [-0.744, 0.405, -11.635], [-3.098, -0.846, -11.667], [-3.055, 1.786, -10.218], [-0.191, 2.06, -9.687], [-1.382, 4.133, -9.69], [-3.081, 1.771, -7.903], [-0.002, 1.779, -7.839], [-1.535, 4.433, -7.841], [-3.081, 3.533, -7.268], [-1.555, 0.889, -7.268], [-4.599, 0.895, -7.226], [-1.54, 0.888, -5.358], [-3.076, -1.78, -5.359], [-4.607, 0.891, -5.337], [-4.613, -0.891, -4.73], [-1.539, 4.44, -4.73], [-3.072, 1.778, -4.724], [-4.614, -0.888, -2.836], [-1.538, 4.44, -2.836], [-3.076, 1.776, -2.836], [-3.076, 0.0, -2.205], [0.0, 0.0, -2.205], [-1.538, 2.664, -2.205], [-3.076, 0.0, -0.312], [0.0, 0.0, -0.312], [-1.538, 2.664, -0.312], [-4.614, -0.888, 0.312], [-1.538, 4.44, 0.312], [-3.076, 1.776, 0.312], [-4.614, -0.888, 2.199], [-1.538, 4.44, 2.199], [-3.076, 1.776, 2.199], [-1.538, 0.888, 2.83], [-3.076, -1.776, 2.83], [-4.614, 0.888, 2.83], [-1.538, 0.888, 4.732], [-3.075, -1.774, 4.732], [-4.611, 0.888, 4.732], [-4.615, -0.888, 5.347], [-1.535, 4.439, 5.347], [-3.075, 1.78, 5.347], [-4.617, -0.889, 7.248], [-3.074, 1.783, 7.248], [-1.532, 4.439, 7.248], [-3.074, 0.002, 7.85], [-1.536, 2.666, 7.872], [-4.614, 2.665, 7.876], [-3.075, 0.003, 9.74], [-1.536, 2.667, 9.796], [-4.615, 2.664, 9.79], [-3.07, 1.76, 10.374], [-4.593, -0.873, 10.377], [-1.562, -0.878, 10.388], [-4.651, 2.661, 12.306], [-1.524, 2.64, 12.395], [-3.149, 0.158, 13.042], [-0.453, 0.904, 14.993], [-1.951, 3.499, 15.12], [-3.564, 0.981, 16.695], [-1.264, 4.978, 17.538], [-3.573, 3.653, 17.573], [-1.268, 2.314, 18.608], [-4.342, 2.32, 20.073], [-2.805, -0.351, 20.081], [-1.266, 2.32, 21.596], [-3.574, 0.99, 22.558], [-1.268, 4.984, 22.623], [-3.574, 3.655, 23.572], [-0.505, 3.673, 25.114], [-2.027, 0.969, 25.123]]}, "structure_relaxed_in_r2scan": {"lattice_angstrom": [[0.0, 5.327, 0.0], [-4.614, -2.664, 0.0], [1.909, 3.18, 39.342]], "species": ["Sn", "Ta", "Ta", "Sn", "Si", "Si", "C", "C", "C", "Si", "Si", "Si", "C", "C", "C", "Si", "Si", "Si", "C", "C", "C", "Si", "Si", "Si", "C", "C", "C", "Si", "Si", "Si", "C", "C", "C", "Si", "Si", "Si", "C", "C", "C", "Si", "Si", "Si", "C", "C", "C", "Si", "Si", "Si", "C", "C", "C", "Si", "Si", "Si", "Ta", "Ta", "Sn", "Sn", "Sn", "Sn", "Ta", "Ta", "Sn", "Sn", "Sn", "Sn", "Ta", "Ta", "Sn", "Sn", "Sn"], "cartesian_positions_angstrom": [[-0.775, 3.104, -12.684], [-0.78, 0.44, -11.632], [-3.083, -0.894, -11.657], [-3.086, 1.769, -10.214], [-0.184, 2.058, -9.687], [-1.365, 4.151, -9.688], [-3.082, 1.773, -7.893], [0.002, 1.78, -7.841], [-1.531, 4.438, -7.841], [-3.077, 3.537, -7.263], [-1.552, 0.893, -7.263], [-4.598, 0.894, -7.219], [-1.542, 0.89, -5.352], [-3.076, -1.782, -5.351], [-4.609, 0.891, -5.328], [-4.613, -0.892, -4.733], [-1.541, 4.442, -4.733], [-3.072, 1.776, -4.726], [-4.614, -0.888, -2.836], [-1.538, 4.44, -2.836], [-3.076, 1.776, -2.836], [-3.076, 0.0, -2.205], [0.0, 0.0, -2.205], [-1.538, 2.664, -2.205], [-3.076, 0.0, -0.312], [0.0, 0.0, -0.312], [-1.538, 2.664, -0.312], [-4.614, -0.888, 0.312], [-1.538, 4.44, 0.312], [-3.076, 1.776, 0.312], [-4.614, -0.888, 2.199], [-1.538, 4.44, 2.199], [-3.076, 1.776, 2.199], [-1.538, 0.888, 2.83], [-3.076, -1.776, 2.83], [-4.614, 0.888, 2.83], [-1.546, 0.884, 4.732], [-3.078, -1.769, 4.732], [-4.61, 0.885, 4.731], [-4.621, -0.891, 5.344], [-1.534, 4.436, 5.346], [-3.078, 1.782, 5.344], [-4.62, -0.892, 7.242], [-3.076, 1.78, 7.242], [-1.54, 4.44, 7.244], [-3.082, 0.001, 7.861], [-1.54, 2.665, 7.867], [-4.616, 2.662, 7.867], [-3.081, 0.003, 9.748], [-1.542, 2.67, 9.778], [-4.618, 2.665, 9.774], [-3.08, 1.764, 10.393], [-4.605, -0.872, 10.395], [-1.562, -0.874, 10.406], [-4.639, 2.679, 12.376], [-1.531, 2.629, 12.408], [-3.148, 0.188, 13.049], [-0.344, 0.848, 15.034], [-1.841, 3.44, 15.166], [-3.474, 0.952, 16.753], [-1.171, 4.953, 17.574], [-3.474, 3.621, 17.601], [-1.172, 2.291, 18.634], [-4.232, 2.293, 20.11], [-2.706, -0.39, 20.118], [-1.158, 2.287, 21.633], [-3.466, 0.961, 22.56], [-1.161, 4.952, 22.697], [-3.469, 3.622, 23.654], [-0.406, 3.635, 25.159], [-1.93, 0.943, 25.16]]}}], "notes_on_the_results": {"notes": ["the search could add or remove atoms at the chemical potentials given, as if from a reservoir, and the interface energy includes what that gained; had the two crystals been their only source, with pure elements left over, the same cells would give 1.93 J/m², or less if those elements reacted in turn"]}, "run_times": ["structure search with the learned potential PET-MAD (71 atoms): 404 s on 16 vCPUs (AMD EPYC).", "r²SCAN relaxation in our DFT code (71 atoms): 375 s on 16 vCPUs (Intel Xeon).", "r²SCAN single point in our DFT code (71 atoms): 325 s on 16 vCPUs (Intel Xeon)."]}